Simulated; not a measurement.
{"material": "amorphous Lu₂O₃ on 4H-SiC", "family": "amorphous insulators on GaN and silicon carbide", "design": {"channel": "4H-SiC", "host": "Lu", "guest": null, "share": 0.1, "nitrogen": 0}, "what": "one periodic stack of amorphous Lu₂O₃ and 4H-SiC(0001), with two interfaces", "formula": "Lu38C120H24O69Si120", "method": "Quenched from the melt with the learned potential PET-MAD, and partly relaxed in r²SCAN with the channel's inner planes held. The barriers use this stack's line-up, HSE06 edges for the channel, and dielectric-dependent PBE0 edges for the vibrating glass. The channel is two mirrored halves, whose backs are capped with hydrogen and face each other across a gap.", "check_against_measurements": {"summary": "Barriers for holes were compared with 18 photoemission values from three groups, mostly of simple oxides on GaN. A change of insulator within one group's values was 0.63 eV off, against 1.03 eV for predicting no change, but among the metal oxides alone it was hardly better than predicting no change. Barriers for electrons failed the same check (1.6 eV off, no better than no change), and oxynitrides, the interface's own dipole and the other properties are unchecked.", "properties": {"barrier for holes": {"bar": "missed, with an error in a change of 0.63 eV, where 0.5 was allowed and predicting no change gives 1.03", "least_change_taken_as_resolved": "0.65 eV"}}, "failed": {"barrier for electrons": "an error in a change of 1.63 eV, against a bar of 0.50 and 1.60 for predicting no change"}}, "known_limit": "Against 12 measured cases on GaN and SiC, ten of this method's conduction edges were within about 0.8 eV, as often high as low. MgO's was about 3 eV too low, and that of an oxide of Al and Ti 1.5 eV too high. So a change in the barrier for electrons between insulators was no better than predicting none.", "caveats": ["By our own rule, a cell is partly crystallised if its cations' strongest Bragg peak is over half a perfect crystal's. Glassy ones have 0.15 to 0.4 of it, and some lie between.", "The hybrid's gaps of these glasses can miss those of real films by about 2 eV either way. Silica's is 9.9 eV against a measured 8.9 (Afanas'ev and Stesmans, 2000), and MgO's barriers on GaN are 2.3 eV for holes and 0.1 for electrons, against a measured 1.2 and 2.8 (Supardan and colleagues, 2019)."], "caution": "Some of these results are doubtful; see the notes after them.", "quench_ps": 14.1, "partly_crystallised": false, "strongest_bragg_peak_of_the_cations": 0.302, "barriers_ev": {"electrons": 0.222, "holes": 2.135}, "r2scan_gap_at_one_k_point_ev": 2.648, "largest_force_left_ev_angstrom": 0.183, "structure_from_learned_potential": {"lattice_angstrom": [[9.228, 5.328, 0.0], [-9.228, 5.328, 0.0], [0.0, 0.0, 44.782]], "sites_fractional": [["Si", 0.9972, 0.5038, 0.6126], ["Si", 0.1683, 0.8352, 0.6114], ["Si", 0.0025, 0.0026, 0.6116], ["Si", 0.1653, 0.3385, 0.6122], ["Si", 0.3342, 0.665, 0.612], ["Si", 0.3357, 0.1693, 0.6117], ["Si", 0.499, 0.4983, 0.6117], ["Si", 0.6686, 0.8359, 0.6115], ["Si", 0.5002, 0.9991, 0.6119], ["Si", 0.6658, 0.3328, 0.6119], ["Si", 0.8289, 0.6649, 0.61], ["Si", 0.8351, 0.1677, 0.6125], ["C", 0.167, 0.6676, 0.5981], ["C", 0.3344, 0.0017, 0.5981], ["C", 0.1682, 0.1704, 0.5984], ["C", 0.3333, 0.4993, 0.5979], ["C", 0.5007, 0.8336, 0.598], ["C", 0.5008, 0.3336, 0.5975], ["C", 0.6636, 0.6671, 0.5973], ["C", 0.8356, 0.0022, 0.5979], ["C", 0.6675, 0.1663, 0.5984], ["C", 0.8309, 0.4992, 0.5974], ["C", 0.0001, 0.834, 0.5981], ["C", 0.9986, 0.3364, 0.5985], ["Si", 0.1666, 0.6667, 0.5559], ["Si", 0.3336, 0.0002, 0.5557], ["Si", 0.167, 0.1677, 0.5559], ["Si", 0.3332, 0.4997, 0.5557], ["Si", 0.5, 0.8333, 0.5558], ["Si", 0.5001, 0.3334, 0.5555], ["Si", 0.6656, 0.6666, 0.5554], ["Si", 0.8337, 0.0006, 0.5557], ["Si", 0.6669, 0.1665, 0.5559], ["Si", 0.8328, 0.4994, 0.5555], ["Si", 0.0001, 0.8335, 0.5556], ["Si", 0.9996, 0.3339, 0.556], ["C", 0.1667, 0.5, 0.5418], ["C", 0.3333, 0.8333, 0.5418], ["C", 0.1667, 1.0, 0.5418], ["C", 0.3333, 0.3333, 0.5418], ["C", 0.5, 0.6667, 0.5418], ["C", 0.5, 0.1667, 0.5418], ["C", 0.6667, 0.5, 0.5418], ["C", 0.8333, 0.8333, 0.5418], ["C", 0.6667, 1.0, 0.5418], ["C", 0.8333, 0.3333, 0.5418], ["C", 0.0, 0.6667, 0.5418], ["C", 0.0, 0.1667, 0.5418], ["Si", 0.1667, 0.5, 0.4995], ["Si", 0.3333, 0.8333, 0.4995], ["Si", 0.1667, 1.0, 0.4995], ["Si", 0.3333, 0.3333, 0.4995], ["Si", 0.5, 0.6667, 0.4995], ["Si", 0.5, 0.1667, 0.4995], ["Si", 0.6667, 0.5, 0.4995], ["Si", 0.8333, 0.8333, 0.4995], ["Si", 0.6667, 1.0, 0.4995], ["Si", 0.8333, 0.3333, 0.4995], ["Si", 0.0, 0.6667, 0.4995], ["Si", 0.0, 0.1667, 0.4995], ["C", 0.1667, 0.6667, 0.4854], ["C", 0.3333, 0.0, 0.4854], ["C", 0.1667, 0.1667, 0.4854], ["C", 0.3333, 0.5, 0.4854], ["C", 0.5, 0.8333, 0.4854], ["C", 0.5, 0.3333, 0.4854], ["C", 0.6667, 0.6667, 0.4854], ["C", 0.8333, 0.0, 0.4854], ["C", 0.6667, 0.1667, 0.4854], ["C", 0.8333, 0.5, 0.4854], ["C", 0.0, 0.8333, 0.4854], ["C", 0.0, 0.3333, 0.4854], ["Si", 0.1667, 0.6667, 0.4433], ["Si", 0.3333, 0.0, 0.4433], ["Si", 0.1667, 0.1667, 0.4433], ["Si", 0.3333, 0.5, 0.4433], ["Si", 0.5, 0.8333, 0.4433], ["Si", 0.5, 0.3333, 0.4433], ["Si", 0.6667, 0.6667, 0.4433], ["Si", 0.8333, 0.0, 0.4433], ["Si", 0.6667, 0.1667, 0.4433], ["Si", 0.8333, 0.5, 0.4433], ["Si", 0.0, 0.8333, 0.4433], ["Si", 0.0, 0.3333, 0.4433], ["C", 1.0, 0.5, 0.4293], ["C", 0.1667, 0.8333, 0.4293], ["C", 0.0, 0.0, 0.4293], ["C", 0.1667, 0.3333, 0.4293], ["C", 0.3333, 0.6667, 0.4293], ["C", 0.3333, 0.1667, 0.4293], ["C", 0.5, 0.5, 0.4293], ["C", 0.6667, 0.8333, 0.4293], ["C", 0.5, 1.0, 0.4293], ["C", 0.6667, 0.3333, 0.4293], ["C", 0.8333, 0.6667, 0.4293], ["C", 0.8333, 0.1667, 0.4293], ["Si", 1.0, 0.5, 0.3871], ["Si", 0.1667, 0.8333, 0.3871], ["Si", 0.0, 0.0, 0.3871], ["Si", 0.1667, 0.3333, 0.3871], ["Si", 0.3333, 0.6667, 0.3871], ["Si", 0.3333, 0.1667, 0.3871], ["Si", 0.5, 0.5, 0.3871], ["Si", 0.6667, 0.8333, 0.3871], ["Si", 0.5, 1.0, 0.3871], ["Si", 0.6667, 0.3333, 0.3871], ["Si", 0.8333, 0.6667, 0.3871], ["Si", 0.8333, 0.1667, 0.3871], ["C", 0.1667, 0.6667, 0.373], ["C", 0.3333, 0.0, 0.373], ["C", 0.1667, 0.1667, 0.373], ["C", 0.3333, 0.5, 0.373], ["C", 0.5, 0.8333, 0.373], ["C", 0.5, 0.3333, 0.373], ["C", 0.6667, 0.6667, 0.373], ["C", 0.8333, 0.0, 0.373], ["C", 0.6667, 0.1667, 0.373], ["C", 0.8333, 0.5, 0.373], ["C", 0.0, 0.8333, 0.373], ["C", 0.0, 0.3333, 0.373], ["H", 0.1667, 0.6667, 0.3491], ["H", 0.3333, 0.0, 0.3491], ["H", 0.1667, 0.1667, 0.3491], ["H", 0.3333, 0.5, 0.3491], ["H", 0.5, 0.8333, 0.3491], ["H", 0.5, 0.3333, 0.3491], ["H", 0.6667, 0.6667, 0.3491], ["H", 0.8333, 0.0, 0.3491], ["H", 0.6667, 0.1667, 0.3491], ["H", 0.8333, 0.5, 0.3491], ["H", 0.0, 0.8333, 0.3491], ["H", 0.0, 0.3333, 0.3491], ["Si", 0.9972, 0.4986, 0.9992], ["Si", 0.1624, 0.828, 0.9993], ["Si", 0.999, 0.0009, 0.9988], ["Si", 0.1649, 0.3342, 0.0003], ["Si", 0.3342, 0.6631, 0.0001], ["Si", 0.3284, 0.1679, 0.9999], ["Si", 0.4995, 0.4999, 0.0006], ["Si", 0.6683, 0.838, 0.0007], ["Si", 0.4964, 0.9954, 0.9994], ["Si", 0.6584, 0.3274, 0.9989], ["Si", 0.832, 0.6702, 0.0013], ["Si", 0.8343, 0.1694, 0.9992], ["C", 0.1652, 0.6637, 0.0136], ["C", 0.3304, 0.999, 0.0127], ["C", 0.1636, 0.167, 0.014], ["C", 0.3328, 0.4977, 0.0146], ["C", 0.4988, 0.8326, 0.0142], ["C", 0.4973, 0.3321, 0.0141], ["C", 0.6647, 0.6682, 0.0143], ["C", 0.8346, 0.0033, 0.014], ["C", 0.6637, 0.1642, 0.013], ["C", 0.8287, 0.4978, 0.0128], ["C", 0.0001, 0.8346, 0.0142], ["C", 0.9989, 0.3347, 0.0139], ["Si", 0.1662, 0.6659, 0.056], ["Si", 0.3327, 0.9997, 0.0557], ["Si", 0.1659, 0.1666, 0.0561], ["Si", 0.3332, 0.4995, 0.0565], ["Si", 0.4998, 0.8334, 0.0563], ["Si", 0.4996, 0.3331, 0.0563], ["Si", 0.6662, 0.667, 0.0565], ["Si", 0.8339, 0.0009, 0.0561], ["Si", 0.6661, 0.1661, 0.0558], ["Si", 0.8325, 0.4993, 0.0558], ["Si", 0.0004, 0.8339, 0.0562], ["Si", 0.9998, 0.3336, 0.0561], ["C", 0.1667, 0.5, 0.0702], ["C", 0.3333, 0.8333, 0.0702], ["C", 0.1667, 1.0, 0.0702], ["C", 0.3333, 0.3333, 0.0702], ["C", 0.5, 0.6667, 0.0702], ["C", 0.5, 0.1667, 0.0702], ["C", 0.6667, 0.5, 0.0702], ["C", 0.8333, 0.8333, 0.0702], ["C", 0.6667, 1.0, 0.0702], ["C", 0.8333, 0.3333, 0.0702], ["C", 0.0, 0.6667, 0.0702], ["C", 0.0, 0.1667, 0.0702], ["Si", 0.1667, 0.5, 0.1125], ["Si", 0.3333, 0.8333, 0.1125], ["Si", 0.1667, 1.0, 0.1125], ["Si", 0.3333, 0.3333, 0.1125], ["Si", 0.5, 0.6667, 0.1125], ["Si", 0.5, 0.1667, 0.1125], ["Si", 0.6667, 0.5, 0.1125], ["Si", 0.8333, 0.8333, 0.1125], ["Si", 0.6667, 1.0, 0.1125], ["Si", 0.8333, 0.3333, 0.1125], ["Si", 0.0, 0.6667, 0.1125], ["Si", 0.0, 0.1667, 0.1125], ["C", 0.1667, 0.6667, 0.1265], ["C", 0.3333, 0.0, 0.1265], ["C", 0.1667, 0.1667, 0.1265], ["C", 0.3333, 0.5, 0.1265], ["C", 0.5, 0.8333, 0.1265], ["C", 0.5, 0.3333, 0.1265], ["C", 0.6667, 0.6667, 0.1265], ["C", 0.8333, 0.0, 0.1265], ["C", 0.6667, 0.1667, 0.1265], ["C", 0.8333, 0.5, 0.1265], ["C", 0.0, 0.8333, 0.1265], ["C", 0.0, 0.3333, 0.1265], ["Si", 0.1667, 0.6667, 0.1687], ["Si", 0.3333, 0.0, 0.1687], ["Si", 0.1667, 0.1667, 0.1687], ["Si", 0.3333, 0.5, 0.1687], ["Si", 0.5, 0.8333, 0.1687], ["Si", 0.5, 0.3333, 0.1687], ["Si", 0.6667, 0.6667, 0.1687], ["Si", 0.8333, 0.0, 0.1687], ["Si", 0.6667, 0.1667, 0.1687], ["Si", 0.8333, 0.5, 0.1687], ["Si", 0.0, 0.8333, 0.1687], ["Si", 0.0, 0.3333, 0.1687], ["C", 1.0, 0.5, 0.1826], ["C", 0.1667, 0.8333, 0.1826], ["C", 0.0, 0.0, 0.1826], ["C", 0.1667, 0.3333, 0.1826], ["C", 0.3333, 0.6667, 0.1826], ["C", 0.3333, 0.1667, 0.1826], ["C", 0.5, 0.5, 0.1826], ["C", 0.6667, 0.8333, 0.1826], ["C", 0.5, 1.0, 0.1826], ["C", 0.6667, 0.3333, 0.1826], ["C", 0.8333, 0.6667, 0.1826], ["C", 0.8333, 0.1667, 0.1826], ["Si", 1.0, 0.5, 0.2249], ["Si", 0.1667, 0.8333, 0.2249], ["Si", 0.0, 0.0, 0.2249], ["Si", 0.1667, 0.3333, 0.2249], ["Si", 0.3333, 0.6667, 0.2249], ["Si", 0.3333, 0.1667, 0.2249], ["Si", 0.5, 0.5, 0.2249], ["Si", 0.6667, 0.8333, 0.2249], ["Si", 0.5, 1.0, 0.2249], ["Si", 0.6667, 0.3333, 0.2249], ["Si", 0.8333, 0.6667, 0.2249], ["Si", 0.8333, 0.1667, 0.2249], ["C", 0.1667, 0.6667, 0.239], ["C", 0.3333, 0.0, 0.239], ["C", 0.1667, 0.1667, 0.239], ["C", 0.3333, 0.5, 0.239], ["C", 0.5, 0.8333, 0.239], ["C", 0.5, 0.3333, 0.239], ["C", 0.6667, 0.6667, 0.239], ["C", 0.8333, 0.0, 0.239], ["C", 0.6667, 0.1667, 0.239], ["C", 0.8333, 0.5, 0.239], ["C", 0.0, 0.8333, 0.239], ["C", 0.0, 0.3333, 0.239], ["H", 0.1667, 0.6667, 0.2629], ["H", 0.3333, 0.0, 0.2629], ["H", 0.1667, 0.1667, 0.2629], ["H", 0.3333, 0.5, 0.2629], ["H", 0.5, 0.8333, 0.2629], ["H", 0.5, 0.3333, 0.2629], ["H", 0.6667, 0.6667, 0.2629], ["H", 0.8333, 0.0, 0.2629], ["H", 0.6667, 0.1667, 0.2629], ["H", 0.8333, 0.5, 0.2629], ["H", 0.0, 0.8333, 0.2629], ["H", 0.0, 0.3333, 0.2629], ["O", 0.137, 0.5698, 0.9061], ["O", 0.4212, 0.153, 0.7884], ["Lu", 0.8459, 0.9928, 0.6798], ["O", 0.7964, 0.4205, 0.8954], ["Lu", 0.7934, 0.4859, 0.7413], ["O", 0.5044, 0.7989, 0.8215], ["Lu", 0.7728, 0.8589, 0.811], ["O", 0.2913, 0.3548, 0.7821], ["O", 0.6989, 0.0192, 0.7078], ["O", 0.2506, 0.9203, 0.912], ["O", 0.8406, 0.1798, 0.9627], ["Lu", 0.8732, 0.2371, 0.8097], ["O", 0.9727, 0.6364, 0.8463], ["O", 0.1649, 0.3105, 0.9005], ["Lu", 0.4369, 0.1146, 0.9323], ["Lu", 0.48, 0.5076, 0.7405], ["O", 0.8184, 0.6588, 0.6462], ["Lu", 0.4589, 0.9708, 0.8086], ["O", 0.5038, 0.492, 0.6483], ["Lu", 0.0405, 0.4155, 0.6868], ["O", 0.3732, 0.8553, 0.7212], ["O", 0.3713, 0.2176, 0.899], ["Lu", 0.1419, 0.2641, 0.7449], ["O", 0.8551, 0.1569, 0.9025], ["O", 0.2761, 0.8521, 0.7763], ["O", 0.3388, 0.1768, 0.6484], ["Lu", 0.6534, 0.6642, 0.6764], ["O", 0.3193, 0.5317, 0.8509], ["O", 0.9902, 0.8918, 0.7985], ["Lu", 0.3277, 0.3468, 0.9333], ["O", 0.5308, 0.6827, 0.7092], ["Lu", 0.6115, 0.3342, 0.8028], ["Lu", 0.949, 0.8667, 0.7494], ["Lu", 0.3291, 0.5629, 0.8033], ["O", 0.5389, 0.805, 0.9098], ["O", 0.6991, 0.7198, 0.8483], ["Lu", 0.7918, 0.1817, 0.7433], ["O", 0.9582, 0.3247, 0.8519], ["Lu", 0.0218, 0.3446, 0.9303], ["Lu", 0.3795, 0.3694, 0.8654], ["O", 0.3926, 0.6439, 0.76], ["Lu", 0.6801, 0.0132, 0.9328], ["O", 0.8899, 0.8253, 0.7001], ["O", 0.8561, 0.0544, 0.8324], ["Lu", 0.1041, 0.5392, 0.859], ["O", 0.0012, 0.9994, 0.9626], ["O", 0.5795, 0.4068, 0.8446], ["Lu", 0.6636, 0.1597, 0.6775], ["Lu", 0.1806, 0.1958, 0.6743], ["Lu", 0.7326, 0.2252, 0.8741], ["O", 0.5844, 0.0353, 0.7652], ["O", 0.4887, 0.5266, 0.8999], ["Lu", 0.9886, 0.7123, 0.6755], ["O", 0.5018, 0.4999, 0.9636], ["O", 0.6561, 0.1741, 0.8274], ["O", 0.8278, 0.3391, 0.7078], ["Lu", 0.8119, 0.4977, 0.9391], ["O", 0.5082, 0.1669, 0.7073], ["O", 0.9468, 0.1718, 0.7706], ["Lu", 0.3325, 0.811, 0.6755], ["O", 0.0127, 0.0134, 0.6484], ["O", 0.682, 0.8423, 0.6481], ["O", 0.8297, 0.6787, 0.9648], ["O", 0.9856, 0.4905, 0.962], ["Lu", 0.208, 0.1073, 0.8001], ["O", 0.8353, 0.163, 0.6495], ["Lu", 0.2852, 0.7513, 0.9312], ["O", 0.1574, 0.3451, 0.6492], ["O", 0.1546, 0.8119, 0.9628], ["O", 0.3325, 0.3271, 0.7097], ["Lu", 0.5059, 0.3292, 0.6809], ["Lu", 0.3823, 0.0404, 0.745], ["O", 0.4928, 0.9861, 0.9622], ["O", 0.6765, 0.8499, 0.9642], ["O", 0.8104, 0.6789, 0.9115], ["Lu", 0.6248, 0.6765, 0.9339], ["O", 0.2543, 0.9386, 0.8311], ["Lu", 0.1971, 0.6646, 0.7448], ["O", 0.1651, 0.3392, 0.9634], ["Lu", 0.2278, 0.0177, 0.8732], ["O", 0.6565, 0.3217, 0.6485], ["O", 0.202, 0.1781, 0.8446], ["O", 0.9888, 0.5147, 0.6489], ["Lu", 0.7737, 0.5844, 0.8678], ["O", 0.6432, 0.3179, 0.9617], ["O", 0.3368, 0.6604, 0.648], ["O", 0.7922, 0.3398, 0.7749], ["Lu", 0.0837, 0.75, 0.8062], ["O", 0.3423, 0.6566, 0.9643], ["O", 0.1179, 0.4422, 0.7321], ["Lu", 0.5614, 0.8431, 0.7409], ["O", 0.5706, 0.0858, 0.9026], ["O", 0.4966, 0.9931, 0.6488], ["Lu", 0.5166, 0.7159, 0.8665], ["O", 0.123, 0.6508, 0.6982], ["O", 0.1416, 0.5739, 0.8065], ["Lu", 0.0023, 0.1403, 0.8714], ["O", 0.0123, 0.1807, 0.7023], ["O", 0.1661, 0.0576, 0.7495], ["O", 0.1721, 0.8388, 0.6487], ["O", 0.6298, 0.4837, 0.7686], ["O", 0.3264, 0.1808, 0.9633], ["O", 0.6567, 0.5075, 0.7072], ["Lu", 0.0167, 0.8634, 0.9321], ["O", 0.0267, 0.9682, 0.8899], ["O", 0.7424, 0.838, 0.7629], ["O", 0.9841, 0.6813, 0.7545]]}, "structure_after_r2scan": {"lattice_angstrom": [[9.228, 5.328, 0.0], [-9.228, 5.328, 0.0], [0.0, 0.0, 44.782]], "sites_fractional": [["Si", 0.997, 0.5028, 0.6125], ["Si", 0.1683, 0.8339, 0.6116], ["Si", 0.0018, 0.0001, 0.6116], ["Si", 0.1648, 0.3389, 0.6117], ["Si", 0.3339, 0.6638, 0.6122], ["Si", 0.3359, 0.167, 0.6116], ["Si", 0.4975, 0.4953, 0.6118], ["Si", 0.668, 0.8344, 0.6117], ["Si", 0.5, 0.9979, 0.6122], ["Si", 0.6661, 0.3311, 0.6121], ["Si", 0.8275, 0.6628, 0.61], ["Si", 0.8354, 0.166, 0.6124], ["C", 0.1671, 0.6667, 0.5982], ["C", 0.3341, 1.0, 0.5981], ["C", 0.1679, 0.1695, 0.5986], ["C", 0.3334, 0.4989, 0.5977], ["C", 0.5003, 0.8326, 0.5982], ["C", 0.5008, 0.3319, 0.5976], ["C", 0.6626, 0.6654, 0.5975], ["C", 0.8353, 0.0003, 0.5979], ["C", 0.6674, 0.1647, 0.5985], ["C", 0.8306, 0.4981, 0.5974], ["C", 0.9997, 0.832, 0.5982], ["C", 0.9979, 0.3353, 0.5983], ["Si", 0.1667, 0.6665, 0.556], ["Si", 0.3337, 0.9999, 0.5558], ["Si", 0.167, 0.1676, 0.556], ["Si", 0.3334, 0.4998, 0.5557], ["Si", 0.5, 0.8331, 0.556], ["Si", 0.5003, 0.3331, 0.5556], ["Si", 0.6653, 0.6662, 0.5556], ["Si", 0.8336, 0.0002, 0.5558], ["Si", 0.6668, 0.1662, 0.5561], ["Si", 0.8327, 0.4991, 0.5556], ["Si", 0.0001, 0.8331, 0.5557], ["Si", 0.9993, 0.3338, 0.556], ["C", 0.1667, 0.5, 0.5418], ["C", 0.3333, 0.8333, 0.5418], ["C", 0.1667, 1.0, 0.5418], ["C", 0.3333, 0.3333, 0.5418], ["C", 0.5, 0.6667, 0.5418], ["C", 0.5, 0.1667, 0.5418], ["C", 0.6667, 0.5, 0.5418], ["C", 0.8333, 0.8333, 0.5418], ["C", 0.6667, 1.0, 0.5418], ["C", 0.8333, 0.3333, 0.5418], ["C", 0.0, 0.6667, 0.5418], ["C", 0.0, 0.1667, 0.5418], ["Si", 0.1667, 0.5, 0.4995], ["Si", 0.3333, 0.8333, 0.4995], ["Si", 0.1667, 1.0, 0.4995], ["Si", 0.3333, 0.3333, 0.4995], ["Si", 0.5, 0.6667, 0.4995], ["Si", 0.5, 0.1667, 0.4995], ["Si", 0.6667, 0.5, 0.4995], ["Si", 0.8333, 0.8333, 0.4995], ["Si", 0.6667, 1.0, 0.4995], ["Si", 0.8333, 0.3333, 0.4995], ["Si", 0.0, 0.6667, 0.4995], ["Si", 0.0, 0.1667, 0.4995], ["C", 0.1667, 0.6667, 0.4854], ["C", 0.3333, 0.0, 0.4854], ["C", 0.1667, 0.1667, 0.4854], ["C", 0.3333, 0.5, 0.4854], ["C", 0.5, 0.8333, 0.4854], ["C", 0.5, 0.3333, 0.4854], ["C", 0.6667, 0.6667, 0.4854], ["C", 0.8333, 0.0, 0.4854], ["C", 0.6667, 0.1667, 0.4854], ["C", 0.8333, 0.5, 0.4854], ["C", 0.0, 0.8333, 0.4854], ["C", 0.0, 0.3333, 0.4854], ["Si", 0.1667, 0.6667, 0.4433], ["Si", 0.3333, 0.0, 0.4433], ["Si", 0.1667, 0.1667, 0.4433], ["Si", 0.3333, 0.5, 0.4433], ["Si", 0.5, 0.8333, 0.4433], ["Si", 0.5, 0.3333, 0.4433], ["Si", 0.6667, 0.6667, 0.4433], ["Si", 0.8333, 0.0, 0.4433], ["Si", 0.6667, 0.1667, 0.4433], ["Si", 0.8333, 0.5, 0.4433], ["Si", 0.0, 0.8333, 0.4433], ["Si", 0.0, 0.3333, 0.4433], ["C", 1.0, 0.5, 0.4293], ["C", 0.1667, 0.8333, 0.4293], ["C", 0.0, 0.0, 0.4293], ["C", 0.1667, 0.3333, 0.4293], ["C", 0.3333, 0.6667, 0.4293], ["C", 0.3333, 0.1667, 0.4293], ["C", 0.5, 0.5, 0.4293], ["C", 0.6667, 0.8333, 0.4293], ["C", 0.5, 1.0, 0.4293], ["C", 0.6667, 0.3333, 0.4293], ["C", 0.8333, 0.6667, 0.4293], ["C", 0.8333, 0.1667, 0.4293], ["Si", 1.0, 0.5, 0.3871], ["Si", 0.1667, 0.8333, 0.3871], ["Si", 0.0, 0.0, 0.3871], ["Si", 0.1667, 0.3333, 0.3871], ["Si", 0.3333, 0.6667, 0.3871], ["Si", 0.3333, 0.1667, 0.3871], ["Si", 0.5, 0.5, 0.3871], ["Si", 0.6667, 0.8333, 0.3871], ["Si", 0.5, 1.0, 0.3871], ["Si", 0.6667, 0.3333, 0.3871], ["Si", 0.8333, 0.6667, 0.3871], ["Si", 0.8333, 0.1667, 0.3871], ["C", 0.1667, 0.6667, 0.373], ["C", 0.3333, 0.0, 0.373], ["C", 0.1667, 0.1667, 0.373], ["C", 0.3333, 0.5, 0.373], ["C", 0.5, 0.8333, 0.373], ["C", 0.5, 0.3333, 0.373], ["C", 0.6667, 0.6667, 0.373], ["C", 0.8333, 0.0, 0.373], ["C", 0.6667, 0.1667, 0.373], ["C", 0.8333, 0.5, 0.373], ["C", 0.0, 0.8333, 0.373], ["C", 0.0, 0.3333, 0.373], ["H", 0.1667, 0.6667, 0.3491], ["H", 0.3333, 0.0, 0.3491], ["H", 0.1667, 0.1667, 0.3491], ["H", 0.3333, 0.5, 0.3491], ["H", 0.5, 0.8333, 0.3491], ["H", 0.5, 0.3333, 0.3491], ["H", 0.6667, 0.6667, 0.3491], ["H", 0.8333, 0.0, 0.3491], ["H", 0.6667, 0.1667, 0.3491], ["H", 0.8333, 0.5, 0.3491], ["H", 0.0, 0.8333, 0.3491], ["H", 0.0, 0.3333, 0.3491], ["Si", 0.0024, 0.5004, 0.0002], ["Si", 0.1617, 0.8307, 0.0013], ["Si", 0.9987, 0.0013, 0.9992], ["Si", 0.1686, 0.3339, 0.0005], ["Si", 0.3375, 0.6661, 0.0001], ["Si", 0.3315, 0.1672, 0.9998], ["Si", 0.501, 0.5006, 0.0005], ["Si", 0.6683, 0.8358, 0.001], ["Si", 0.5004, 0.9969, 0.9999], ["Si", 0.6627, 0.3298, 0.9985], ["Si", 0.8325, 0.6684, 0.0009], ["Si", 0.8358, 0.1696, 0.9997], ["C", 0.1684, 0.6664, 0.014], ["C", 0.3327, 0.9994, 0.0131], ["C", 0.166, 0.1663, 0.0139], ["C", 0.3346, 0.4995, 0.0144], ["C", 0.5007, 0.833, 0.0146], ["C", 0.4996, 0.3327, 0.0137], ["C", 0.6664, 0.6672, 0.0145], ["C", 0.8344, 0.0028, 0.0141], ["C", 0.6664, 0.1663, 0.0133], ["C", 0.8324, 0.4985, 0.0129], ["C", 0.9982, 0.8345, 0.0146], ["C", 0.0019, 0.3348, 0.014], ["Si", 0.167, 0.6663, 0.0562], ["Si", 0.3333, 0.0, 0.0558], ["Si", 0.1664, 0.1664, 0.056], ["Si", 0.3336, 0.4999, 0.0563], ["Si", 0.5, 0.8333, 0.0563], ["Si", 0.5, 0.3331, 0.0559], ["Si", 0.6664, 0.6667, 0.0564], ["Si", 0.8337, 0.0007, 0.0561], ["Si", 0.6666, 0.1666, 0.0557], ["Si", 0.8328, 0.4992, 0.0558], ["Si", 0.9994, 0.8337, 0.0564], ["Si", 0.0003, 0.3335, 0.0562], ["C", 0.1667, 0.5, 0.0702], ["C", 0.3333, 0.8333, 0.0702], ["C", 0.1667, 1.0, 0.0702], ["C", 0.3333, 0.3333, 0.0702], ["C", 0.5, 0.6667, 0.0702], ["C", 0.5, 0.1667, 0.0702], ["C", 0.6667, 0.5, 0.0702], ["C", 0.8333, 0.8333, 0.0702], ["C", 0.6667, 1.0, 0.0702], ["C", 0.8333, 0.3333, 0.0702], ["C", 0.0, 0.6667, 0.0702], ["C", 0.0, 0.1667, 0.0702], ["Si", 0.1667, 0.5, 0.1125], ["Si", 0.3333, 0.8333, 0.1125], ["Si", 0.1667, 1.0, 0.1125], ["Si", 0.3333, 0.3333, 0.1125], ["Si", 0.5, 0.6667, 0.1125], ["Si", 0.5, 0.1667, 0.1125], ["Si", 0.6667, 0.5, 0.1125], ["Si", 0.8333, 0.8333, 0.1125], ["Si", 0.6667, 1.0, 0.1125], ["Si", 0.8333, 0.3333, 0.1125], ["Si", 0.0, 0.6667, 0.1125], ["Si", 0.0, 0.1667, 0.1125], ["C", 0.1667, 0.6667, 0.1265], ["C", 0.3333, 0.0, 0.1265], ["C", 0.1667, 0.1667, 0.1265], ["C", 0.3333, 0.5, 0.1265], ["C", 0.5, 0.8333, 0.1265], ["C", 0.5, 0.3333, 0.1265], ["C", 0.6667, 0.6667, 0.1265], ["C", 0.8333, 0.0, 0.1265], ["C", 0.6667, 0.1667, 0.1265], ["C", 0.8333, 0.5, 0.1265], ["C", 0.0, 0.8333, 0.1265], ["C", 0.0, 0.3333, 0.1265], ["Si", 0.1667, 0.6667, 0.1687], ["Si", 0.3333, 0.0, 0.1687], ["Si", 0.1667, 0.1667, 0.1687], ["Si", 0.3333, 0.5, 0.1687], ["Si", 0.5, 0.8333, 0.1687], ["Si", 0.5, 0.3333, 0.1687], ["Si", 0.6667, 0.6667, 0.1687], ["Si", 0.8333, 0.0, 0.1687], ["Si", 0.6667, 0.1667, 0.1687], ["Si", 0.8333, 0.5, 0.1687], ["Si", 0.0, 0.8333, 0.1687], ["Si", 0.0, 0.3333, 0.1687], ["C", 1.0, 0.5, 0.1826], ["C", 0.1667, 0.8333, 0.1826], ["C", 0.0, 0.0, 0.1826], ["C", 0.1667, 0.3333, 0.1826], ["C", 0.3333, 0.6667, 0.1826], ["C", 0.3333, 0.1667, 0.1826], ["C", 0.5, 0.5, 0.1826], ["C", 0.6667, 0.8333, 0.1826], ["C", 0.5, 1.0, 0.1826], ["C", 0.6667, 0.3333, 0.1826], ["C", 0.8333, 0.6667, 0.1826], ["C", 0.8333, 0.1667, 0.1826], ["Si", 1.0, 0.5, 0.2249], ["Si", 0.1667, 0.8333, 0.2249], ["Si", 0.0, 0.0, 0.2249], ["Si", 0.1667, 0.3333, 0.2249], ["Si", 0.3333, 0.6667, 0.2249], ["Si", 0.3333, 0.1667, 0.2249], ["Si", 0.5, 0.5, 0.2249], ["Si", 0.6667, 0.8333, 0.2249], ["Si", 0.5, 1.0, 0.2249], ["Si", 0.6667, 0.3333, 0.2249], ["Si", 0.8333, 0.6667, 0.2249], ["Si", 0.8333, 0.1667, 0.2249], ["C", 0.1667, 0.6667, 0.239], ["C", 0.3333, 0.0, 0.239], ["C", 0.1667, 0.1667, 0.239], ["C", 0.3333, 0.5, 0.239], ["C", 0.5, 0.8333, 0.239], ["C", 0.5, 0.3333, 0.239], ["C", 0.6667, 0.6667, 0.239], ["C", 0.8333, 0.0, 0.239], ["C", 0.6667, 0.1667, 0.239], ["C", 0.8333, 0.5, 0.239], ["C", 0.0, 0.8333, 0.239], ["C", 0.0, 0.3333, 0.239], ["H", 0.1667, 0.6667, 0.2629], ["H", 0.3333, 0.0, 0.2629], ["H", 0.1667, 0.1667, 0.2629], ["H", 0.3333, 0.5, 0.2629], ["H", 0.5, 0.8333, 0.2629], ["H", 0.5, 0.3333, 0.2629], ["H", 0.6667, 0.6667, 0.2629], ["H", 0.8333, 0.0, 0.2629], ["H", 0.6667, 0.1667, 0.2629], ["H", 0.8333, 0.5, 0.2629], ["H", 0.0, 0.8333, 0.2629], ["H", 0.0, 0.3333, 0.2629], ["O", 0.0846, 0.5428, 0.9075], ["O", 0.4089, 0.1383, 0.7909], ["Lu", 0.8466, 0.9856, 0.6802], ["O", 0.7585, 0.3975, 0.8944], ["Lu", 0.7887, 0.4826, 0.7403], ["O", 0.5557, 0.8352, 0.8239], ["Lu", 0.7839, 0.8788, 0.8109], ["O", 0.2786, 0.336, 0.7811], ["O", 0.6982, 0.0132, 0.7079], ["O", 0.2495, 0.9067, 0.9132], ["O", 0.8452, 0.1809, 0.9631], ["Lu", 0.9039, 0.2772, 0.8087], ["O", 0.9709, 0.6163, 0.8449], ["O", 0.1783, 0.3185, 0.9005], ["Lu", 0.4446, 0.1058, 0.9317], ["Lu", 0.4682, 0.4976, 0.7387], ["O", 0.8139, 0.6551, 0.6462], ["Lu", 0.4671, 0.9668, 0.8103], ["O", 0.4973, 0.4835, 0.6485], ["Lu", 0.0478, 0.4172, 0.6857], ["O", 0.372, 0.8473, 0.7219], ["O", 0.3787, 0.2129, 0.8989], ["Lu", 0.1356, 0.251, 0.7417], ["O", 0.8654, 0.1552, 0.9032], ["O", 0.2793, 0.8376, 0.7781], ["O", 0.3398, 0.1709, 0.6484], ["Lu", 0.6455, 0.6565, 0.6755], ["O", 0.3299, 0.5427, 0.8503], ["O", 0.0034, 0.8907, 0.7987], ["Lu", 0.3396, 0.3454, 0.934], ["O", 0.5282, 0.678, 0.7097], ["Lu", 0.6034, 0.3274, 0.8021], ["Lu", 0.953, 0.8578, 0.7492], ["Lu", 0.3103, 0.5289, 0.8023], ["O", 0.6338, 0.8273, 0.9051], ["O", 0.7293, 0.7307, 0.8466], ["Lu", 0.7807, 0.1762, 0.7438], ["O", 0.9659, 0.3286, 0.8547], ["Lu", 0.0238, 0.3302, 0.9316], ["Lu", 0.3852, 0.3696, 0.8663], ["O", 0.4045, 0.6437, 0.7638], ["Lu", 0.6873, 0.006, 0.9332], ["O", 0.8881, 0.818, 0.7006], ["O", 0.8992, 0.0852, 0.8285], ["Lu", 0.1129, 0.5395, 0.8605], ["O", 0.9971, 0.0001, 0.9629], ["O", 0.5756, 0.4168, 0.8417], ["Lu", 0.6703, 0.1578, 0.6773], ["Lu", 0.1802, 0.1956, 0.6717], ["Lu", 0.7363, 0.2154, 0.8739], ["O", 0.5774, 0.0286, 0.7654], ["O", 0.5027, 0.5274, 0.9001], ["Lu", 0.9862, 0.7071, 0.6746], ["O", 0.5031, 0.5027, 0.9637], ["O", 0.6684, 0.1845, 0.8269], ["O", 0.8373, 0.3394, 0.7086], ["Lu", 0.8294, 0.4961, 0.9365], ["O", 0.518, 0.1643, 0.7091], ["O", 0.9504, 0.1882, 0.7689], ["Lu", 0.3332, 0.8103, 0.6754], ["O", 0.0114, 0.0066, 0.6484], ["O", 0.6803, 0.8398, 0.6484], ["O", 0.8293, 0.6704, 0.964], ["O", 0.0075, 0.5021, 0.9626], ["Lu", 0.2004, 0.1127, 0.7988], ["O", 0.8384, 0.1603, 0.6495], ["Lu", 0.2214, 0.7138, 0.9367], ["O", 0.1573, 0.3482, 0.6485], ["O", 0.1418, 0.8157, 0.9649], ["O", 0.3304, 0.3116, 0.7087], ["Lu", 0.5044, 0.3186, 0.6811], ["Lu", 0.3828, 0.0317, 0.7459], ["O", 0.5041, 0.9918, 0.9631], ["O", 0.6722, 0.84, 0.9646], ["O", 0.8371, 0.6777, 0.9099], ["Lu", 0.6499, 0.6757, 0.9336], ["O", 0.2635, 0.8943, 0.8365], ["Lu", 0.1988, 0.6575, 0.7445], ["O", 0.1745, 0.3371, 0.9637], ["Lu", 0.2377, 0.0103, 0.8732], ["O", 0.6587, 0.3183, 0.6487], ["O", 0.2158, 0.1746, 0.8446], ["O", 0.9894, 0.5143, 0.6488], ["Lu", 0.778, 0.577, 0.8664], ["O", 0.6563, 0.3258, 0.9613], ["O", 0.3356, 0.6586, 0.6484], ["O", 0.7871, 0.3401, 0.7743], ["Lu", 0.087, 0.7429, 0.8064], ["O", 0.3434, 0.6645, 0.9638], ["O", 0.1657, 0.4535, 0.7277], ["Lu", 0.5661, 0.8384, 0.7418], ["O", 0.571, 0.0665, 0.9016], ["O", 0.4973, 0.9922, 0.6493], ["Lu", 0.5477, 0.723, 0.8652], ["O", 0.1184, 0.6483, 0.699], ["O", 0.1135, 0.5248, 0.804], ["Lu", 0.0148, 0.1449, 0.8709], ["O", 0.0125, 0.1789, 0.7007], ["O", 0.1655, 0.0497, 0.7484], ["O", 0.1727, 0.8369, 0.649], ["O", 0.6173, 0.4724, 0.7669], ["O", 0.3321, 0.1742, 0.9629], ["O", 0.6528, 0.5025, 0.7062], ["Lu", 0.0206, 0.8715, 0.9318], ["O", 0.0411, 0.976, 0.89], ["O", 0.7571, 0.8508, 0.7627], ["O", 0.9835, 0.6715, 0.7556]]}, "definitions": "The barrier for holes is the channel's valence edge less the insulator's, and that for electrons is the insulator's conduction edge less the channel's. By our own rule, the glass's valence edge passes over one filled level for every 20 anions, which in oxides usually puts it 0.2 to 0.7 eV under the highest, and with nitrogen can put it further. Its conduction edge passes over up to as many empty levels that are spread over fewer than ten atoms.", "notes_on_the_results": {"caveats": ["Half or more of this design's stacks partly crystallised, so its mean barriers aren't those of a wholly amorphous insulator."]}, "run_times": ["r²SCAN and HSE06 on the channel's crystal (8 atoms): 8 s on 16 vCPUs (Intel Xeon).", "melt, quench and vibrations of the glass with PET-MAD, 6 runs (100 atoms): 776 to 1,995 s each on 4 vCPUs (AMD EPYC, Intel Xeon).", "r²SCAN relaxation of the glass in the DFT code, 6 runs (100 atoms): 135 to 831 s each on 16 vCPUs (AMD EPYC).", "levels of the glass in the DFT code, once with HSE06 and twice with dielectric-dependent PBE0, 6 runs (100 atoms): 531 to 915 s each on 16 vCPUs (AMD EPYC, Intel Xeon).", "melt and quench of the insulator on the channel with PET-MAD, 10 runs (275 atoms): 764 to 1,769 s each on 16 vCPUs (AMD EPYC, Intel Xeon).", "r²SCAN relaxation of the stack in the DFT code, 10 runs (371 atoms): 278 to 1,493 s each on 16 vCPUs (AMD EPYC, Intel Xeon)."]}